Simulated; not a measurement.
{"formula": "MnTiO3", "space_group": "R3c", "property": "infrared spectrum", "method": {"name": "r²SCAN+U (U = 1.7 eV on Mn and 1.4 eV on Ti), from the harmonic vibrations at Γ and the Born charges, with those charges from Berry phases, and with the electronic permittivity in HSE06", "program": "dft", "known_error": "In our tests of r²SCAN on 200 measured infrared and Raman lines of 41 crystals, half of the frequencies were within 1.6% and nine in ten within 7%, soft ones worst, but no intensity was compared with a measurement; none of those tests was on a magnet."}, "notes": ["In our tests HSE06's electronic permittivity was 5% below the measured one in MnO, and 7 to 25% below PBEsol+U's in four oxides.", "By symmetry, the optical modes are 4A1 + 9E, seen in both Raman and infrared spectra; and 5A2, seen in neither.", "Only a few kinds of bond are examined in naming a mode's motion, so it may also stretch others.", "The lines are at their harmonic, transverse frequencies. Stability away from Γ wasn't calculated. Intensities are areas, averaged over directions and for a mole of the formula as it's written. A relative one has the largest as 100, and is null where symmetry forbids the line. Brackets give the direction of the field that is absorbed. Only the main shares of the kinetic energy are given.", "The remaining notes are on the crystal's structure and ground state.", "The measured crystal that matches it was made under high pressure, and may be only metastable at normal pressure.", "A real form can lie above another if it is made at high pressure or temperature. DFT can also misrank two forms, as r²SCAN puts rutile above anatase, and hcp Co above bcc.", "In our tests on oxides of divalent Mn or Ni, the gap in r²SCAN with a U was mostly too narrow, by up to 1.8 eV.", "r²SCAN+U can choose the wrong magnetic order, or give one to a crystal that really has none."], "caution": "The crystal's structure or ground state is in some doubt; see the notes after the results.", "structure": {"cell": {"a": 5.203, "c": 13.777}, "sites": [["Mn", "6a", 0, 0, 0], ["Ti", "6a", 0, 0, 0.2219], ["O", "18b", 0.0568, 0.342, 0.2851]], "relaxed_in": "r²SCAN+U (U = 1.7 eV on Mn and 1.4 eV on Ti)", "starting_structure": "a measured one from the Crystallography Open Database"}, "values": {"infrared_active_lines": 13, "strongest_line_cm-1": 337, "its_intensity_km_per_mol": 2249, "total_intensity_km_per_mol": 7162, "highest_polar_longitudinal_frequency_cm-1": 788, "lines": [{"frequency_cm-1": 160, "symmetry": "A2", "relative_intensity": null, "raman_active": false, "kinetic_energy": "Mn 92%"}, {"frequency_cm-1": 183, "symmetry": "E (⊥ c)", "relative_intensity": 25, "raman_active": true, "kinetic_energy": "Mn 58%, O 38%"}, {"frequency_cm-1": 189, "symmetry": "A1 (∥ c)", "relative_intensity": 8, "raman_active": true, "kinetic_energy": "Mn 62%, O 23%"}, {"frequency_cm-1": 228, "symmetry": "E (⊥ c)", "relative_intensity": 11, "raman_active": true, "kinetic_energy": "Mn 56%, O 34%"}, {"frequency_cm-1": 239, "symmetry": "E (⊥ c)", "relative_intensity": 3, "raman_active": true, "kinetic_energy": "O 41%, Mn 30%, Ti 29%"}, {"frequency_cm-1": 276, "symmetry": "E (⊥ c)", "relative_intensity": 37, "raman_active": true, "kinetic_energy": "O 66%, Ti 32%"}, {"frequency_cm-1": 285, "symmetry": "A1 (∥ c)", "relative_intensity": 42, "raman_active": true, "kinetic_energy": "O 52%, Ti 47%", "motion": "stretches Ti–O"}, {"frequency_cm-1": 314, "symmetry": "E (⊥ c)", "relative_intensity": 2, "raman_active": true, "kinetic_energy": "O 46%, Ti 44%", "motion": "stretches Ti–O"}, {"frequency_cm-1": 337, "symmetry": "E (⊥ c)", "relative_intensity": 100, "raman_active": true, "kinetic_energy": "O 83%"}, {"frequency_cm-1": 371, "symmetry": "A2", "relative_intensity": null, "raman_active": false, "kinetic_energy": "O 87%"}, {"frequency_cm-1": 385, "symmetry": "A1 (∥ c)", "relative_intensity": 6, "raman_active": true, "kinetic_energy": "O 96%"}, {"frequency_cm-1": 388, "symmetry": "A2", "relative_intensity": null, "raman_active": false, "kinetic_energy": "Ti 77%, O 16%", "motion": "stretches Ti–O"}, {"frequency_cm-1": 442, "symmetry": "E (⊥ c)", "relative_intensity": 4, "raman_active": true, "kinetic_energy": "O 94%"}, {"frequency_cm-1": 477, "symmetry": "A2", "relative_intensity": null, "raman_active": false, "kinetic_energy": "O 100%"}, {"frequency_cm-1": 545, "symmetry": "E (⊥ c)", "relative_intensity": 46, "raman_active": true, "kinetic_energy": "O 95%", "motion": "stretches Ti–O"}, {"frequency_cm-1": 563, "symmetry": "A1 (∥ c)", "relative_intensity": 28, "raman_active": true, "kinetic_energy": "O 97%", "motion": "stretches Ti–O"}, {"frequency_cm-1": 582, "symmetry": "E (⊥ c)", "relative_intensity": 8, "raman_active": true, "kinetic_energy": "O 70%, Ti 29%", "motion": "stretches Ti–O"}, {"frequency_cm-1": 773, "symmetry": "A2", "relative_intensity": null, "raman_active": false, "kinetic_energy": "O 97%", "motion": "stretches Ti–O"}]}, "ground_state": {"method": "r²SCAN+U", "program": "dft", "energy_above_hull_meV_per_atom": 37, "magnetic_order": "antiferromagnetic"}, "notes_on_the_results": {"notes": ["The Born charges, as means over directions and each element's atoms, are 2.44 for Mn, 5.66 for Ti and −2.70 for O. A line's dipole needn't follow from the mean Born charges, since their principal values run from −4.46 to −1.68 for O.", "The remaining notes are on the crystal's structure and ground state.", "The crystal lies 37 meV per atom above another structure of this formula, a measured one (COD 9007384) in space group R-3."]}, "run_times": {"this_property": ["r²SCAN+U finite-difference Γ-point phonons with their ground state (10 atoms, 5×5×5 k-mesh, spin-polarised): 4.8 min on 16 vCPUs (AMD EPYC).", "r²SCAN+U single point with Berry-phase polarisation (10 atoms, 6×6×6 k-mesh, spin-polarised): 56 s on 4 vCPUs (AMD EPYC).", "r²SCAN+U single point with Berry-phase polarisation, 10 runs (10 atoms, 6×6×6 k-mesh, spin-polarised): 38 to 47 s each on 16 vCPUs (AMD EPYC), summing to 7.2 min.", "HSE06 single point (10 atoms, 50 k-points, spin-polarised): 27 s on 16 vCPUs (AMD EPYC).", "HSE06 DFPT permittivity and Born charges with their ground state (10 atoms, 50 k-points, spin-polarised): 5.8 min on 16 vCPUs (AMD EPYC).", "Together these used 4.9 vCPU-hours."]}}